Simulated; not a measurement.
{"formula": "NaHg", "space_group": "Cmcm", "property": "optical response and colour of a metal", "method": {"name": "r²SCAN", "program": "dft", "known_error": "In our tests on 21 metals, its reflectance near 633 nm missed the measured one by 4 percentage points in the median, but by 19 to 28 in copper, TiN and AuAl₂, and in an earlier test by 38 in VN."}, "notes": ["The spectrum is that of independent particles, without local fields or spin–orbit coupling. The free electrons' damping isn't calculated, but taken as 0.1 eV. The transitions between bands are smeared by 0.1 eV, and their lifetimes, which would smooth peaks and dips, are left out.", "A reflectance is a flat surface's at normal incidence, and the colour is that of its mirror reflection in daylight. They and ε are means over polarisations. The film is free-standing and has that mean ε, and the sunlight is AM1.5G. The sphere is far smaller than the wavelength, and a value for a range is a mean over photon energy. The dip is the lowest clear local minimum from 390 to 750 nm, and its place is only rough.", "The lowest plasmon is taken as the first energy at which ε₁ rises through zero with an ε₂ under 2, or under 5 if that zero is sharp. The strongest peak of energy loss can lie far higher."], "values": {"unscreened_plasma_energy_of_free_electrons_eV": 4.92, "least_unscreened_plasma_energy_over_polarisations_eV": 3.29, "polarisation_of_plasmon_and_onset": "along c", "lowest_plasmon_eV": 2.5, "interband_onset_eV": null, "width_of_clear_window_above_plasmon_eV": 0.0, "reflectance_percent": {"450 nm": 29, "550 nm": 69, "633 nm": 82, "650 nm": 83}, "permittivity_at_633_nm": {"ε1": -8.5, "ε2": 3.2}, "dip_in_reflectance": {"wavelength_nm": 480, "reflectance_percent": 17}, "interband_ε2": {"0.5 eV": 91, "0.75 eV": 50, "1 eV": 16, "1.25 eV": 8.2, "1.5 eV": 6.8, "2 eV": 2.7, "3 eV": 12, "5 eV": 2.6}, "plasmonic_quality_−ε1/ε2_at_633_nm": 2.6, "colour_CIELAB": {"L*": 84, "a*": 8, "b*": 40, "C*": 41}, "sunlight_absorbed_by_an_opaque_piece_percent": 27, "daylight_through_a_10_nm_film_percent": 72, "width_of_hyperbolic_range_eV": 0.0, "absorption_of_a_small_sphere_in_water_um2_per_um3": {"400 to 700 nm": 38, "700 to 1350 nm": 3.4}, "mean_interband_ε2_from_800_to_2500_nm": 31}, "structure": {"cell": {"a": 7.171, "b": 10.772, "c": 5.203}, "sites": [["Na", "4c", 0, 0.1259, 0.25], ["Na", "4c", 0, 0.6819, 0.25], ["Hg", "8g", 0.2096, 0.4119, 0.25]], "relaxed_in": "r²SCAN", "starting_structure": "a measured one from the Crystallography Open Database"}, "ground_state": {"method": "r²SCAN", "program": "dft", "energy_above_hull_meV_per_atom": 0, "magnetic_order": "none"}, "notes_on_the_results": {"notes": ["The free electrons' plasma energy is 4.92 eV (5.5 along a, 3.3 along b and 5.7 along c). The plasmon is given for light polarised along c, where the crystal conducts best. With the transitions between bands, the lowest plasmon lies at 2.50 eV, where that polarisation's ε₁ rises through zero and ε₂, with the free electrons' part, is 1.5. By axis, the lowest plasmons are: 2.45 eV along a, 2.59 eV (a zero at 0.43 eV is too damped) along b and 2.50 eV along c.", "Up to 8 eV, the mean ε₂ of the transitions between bands has a local peak of 12 at 3.0 eV. For light polarised along c, the ε₂ of the transitions between bands is already over 1 at 0.3 eV, the lowest energy that is looked at, so no onset is given. It is over 1 at the plasmon, so no clear window, in which it would stay under 1, opens there.", "At 633 nm, by axis, ε is −8.2 + 2.0i along a, −9.0 + 5.8i along b and −8.5 + 1.9i along c. Depending on the polarisation, it reflects 86% along a, 73% along b and 87% along c, a contrast of 15 points by the unrounded values.", "Between 0.5 and 5 eV, a small sphere of it in water absorbs with its most prominent peak at 2.27 eV, where its cross-section for each volume is 124 μm² per μm³ and ε is −3.6 + 1.5i for the polarisation that absorbs most. By 5 eV that cross-section has risen further, to 154. The sphere's plasmon needs ε₁ near −3.5 and a small ε₂.", "From 6.84 eV to 7.22 eV, ε₁ is negative for one polarisation and positive for another, and that is the widest of several such stretches. But to count as hyperbolic it has to be larger in size than ε₂ in both, and no such range is 0.05 eV wide. Within that stretch it comes nearest at 7.08 eV, where ε is −0.22 + 0.85i along a, 0.20 + 0.94i along b and 0.26 + 1.1i along c."]}, "run_times": {"this_property": ["r²SCAN single point with independent-particle optics (8 atoms, 288 k-points, 56 empty bands): 15 min on 4 vCPUs (AMD EPYC)."]}}